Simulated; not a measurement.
{"formula": "YAsSe", "space_group": "Pnma", "property": "Bader charges", "method": {"name": "r²SCAN, with Bader's analysis of the density", "program": "our DFT code", "known_error": "In our tests on over 100 crystals, our DFT code's and VASP's mean charges of an element differed by 0.01 e in the median, and by about 0.3 e at most, in perchlorates, where our DFT code's match a calculation with all the electrons."}, "notes": ["A Bader charge is not an oxidation state: in a salt it's usually smaller, and in an alloy it also counts how the atoms share the space.", "Our own script averages the atoms' charges, and gives any maximum of the density on a bond between two like atoms of a non-metal or metalloid to those atoms.", "Electrons between the atoms, as in an electride, count as an atom's unless the density has a maximum there."], "caution": "The crystal's structure or ground state is in some doubt; see the notes after the results.", "values": {"mean_charges_e": {"Y": 1.89, "As": -0.59, "Se": -1.3}, "mean_basin_volumes_Å3": {"Y": 14.8, "As": 23.8, "Se": 28.8}}, "structure": {"cell": {"a": 17.545, "b": 3.896, "c": 3.943}, "sites": [["Y", "4c", 0.1398, 0.25, 0.2339], ["As", "4c", 0.0019, 0.25, 0.711], ["Se", "4c", 0.3126, 0.25, 0.2363]], "relaxed_in": "r²SCAN", "starting_structure": "a calculated one from the Materials Project"}, "ground_state": {"method": "r²SCAN", "program": "our DFT code", "energy_above_hull_meV_per_atom": 0, "magnetic_order": "none"}, "notes_on_the_results": {"notes": ["The remaining notes are on the crystal's structure and ground state.", "The ground state's bands, in r²SCAN, touch or overlap only slightly, and that functional can close a real gap."]}, "run_times": {"this_property": ["Our DFT code, r²SCAN single point with Bader charges (12 atoms, 160 k-points): 15 s on 4 vCPUs (AMD EPYC)."]}}